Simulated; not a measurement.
{"material": "amorphous Al₀.₆Zn₀.₄O₁.₃ on 4H-SiC", "family": "amorphous insulators on GaN and silicon carbide", "design": {"channel": "4H-SiC", "host": "Al", "guest": "Zn", "share": 0.4, "nitrogen": 0}, "what": "one periodic stack of amorphous Al₀.₆Zn₀.₄O₁.₃ and 4H-SiC(0001), with two interfaces", "formula": "Al32Zn21C120H24O81Si120", "method": "Quenched from the melt with the learned potential PET-MAD, and partly relaxed in r²SCAN with the channel's inner planes held. The barriers use this stack's line-up, HSE06 edges for the channel, and dielectric-dependent PBE0 edges for the vibrating glass. The channel is two mirrored halves, whose backs are capped with hydrogen and face each other across a gap.", "check_against_measurements": {"summary": "Barriers for holes were compared with 18 photoemission values from three groups, mostly of simple oxides on GaN. A change of insulator within one group's values was 0.63 eV off, against 1.03 eV for predicting no change, but among the metal oxides alone it was hardly better than predicting no change. Barriers for electrons failed the same check (1.6 eV off, no better than no change), and oxynitrides, the interface's own dipole and the other properties are unchecked.", "properties": {"barrier for holes": {"bar": "missed, with an error in a change of 0.63 eV, where 0.5 was allowed and predicting no change gives 1.03", "least_change_taken_as_resolved": "0.65 eV"}}, "failed": {"barrier for electrons": "an error in a change of 1.63 eV, against a bar of 0.50 and 1.60 for predicting no change"}}, "known_limit": "Against 12 measured cases on GaN and SiC, ten of this method's conduction edges were within about 0.8 eV, as often high as low. MgO's was about 3 eV too low, and that of an oxide of Al and Ti 1.5 eV too high. So a change in the barrier for electrons between insulators was no better than predicting none.", "caveats": ["By our own rule, a cell is partly crystallised if its cations' strongest Bragg peak is over half a perfect crystal's. Glassy ones have 0.15 to 0.4 of it, and some lie between.", "The hybrid's gaps of these glasses can miss those of real films by about 2 eV either way. Silica's is 9.9 eV against a measured 8.9 (Afanas'ev and Stesmans, 2000), and MgO's barriers on GaN are 2.3 eV for holes and 0.1 for electrons, against a measured 1.2 and 2.8 (Supardan and colleagues, 2019)."], "against_photoemission": "This very pair wasn't compared. In the check's Al₂O₃ on 4H-SiC, the insulator's conduction edge over the channel's valence edge is 0.82 eV below one group's measured value, and the barrier for holes is 0.71 eV above one group's measured value. This design may miss by another amount.", "quench_ps": 13.8, "partly_crystallised": false, "strongest_bragg_peak_of_the_cations": 0.208, "barriers_ev": {"electrons": 0.118, "holes": 2.408}, "r2scan_gap_at_one_k_point_ev": 2.318, "largest_force_left_ev_angstrom": 0.075, "structure_from_learned_potential": {"lattice_angstrom": [[9.228, 5.328, 0.0], [-9.228, 5.328, 0.0], [0.0, 0.0, 47.091]], "sites_fractional": [["Si", 0.9995, 0.4996, 0.581], ["Si", 0.1704, 0.8313, 0.5818], ["Si", 0.9986, 0.9972, 0.5819], ["Si", 0.1656, 0.3302, 0.5822], ["Si", 0.3303, 0.6622, 0.5819], ["Si", 0.3311, 0.1683, 0.5829], ["Si", 0.5026, 0.5035, 0.5817], ["Si", 0.6676, 0.8352, 0.5802], ["Si", 0.5019, 0.9982, 0.583], ["Si", 0.6652, 0.3349, 0.5843], ["Si", 0.8331, 0.6688, 0.5817], ["Si", 0.8351, 0.167, 0.5845], ["C", 0.1671, 0.6658, 0.5678], ["C", 0.3353, 0.0023, 0.5699], ["C", 0.1654, 0.1642, 0.5685], ["C", 0.3334, 0.4982, 0.5689], ["C", 0.4978, 0.8314, 0.5687], ["C", 0.4987, 0.3333, 0.5697], ["C", 0.6675, 0.6678, 0.5677], ["C", 0.8347, 0.0019, 0.5686], ["C", 0.6677, 0.1678, 0.5705], ["C", 0.8311, 0.4998, 0.5692], ["C", 0.0024, 0.8323, 0.5691], ["C", 0.9997, 0.3323, 0.5691], ["Si", 0.1668, 0.6666, 0.5281], ["Si", 0.3338, 0.0008, 0.529], ["Si", 0.1665, 0.1662, 0.5285], ["Si", 0.3332, 0.4996, 0.5286], ["Si", 0.4993, 0.8331, 0.5285], ["Si", 0.4997, 0.333, 0.529], ["Si", 0.6667, 0.6666, 0.5281], ["Si", 0.8339, 0.001, 0.5286], ["Si", 0.6671, 0.1671, 0.5295], ["Si", 0.8324, 0.4996, 0.5288], ["Si", 0.0004, 0.833, 0.5286], ["Si", 0.9995, 0.3326, 0.5289], ["C", 0.1667, 0.5, 0.5152], ["C", 0.3333, 0.8333, 0.5152], ["C", 0.1667, 1.0, 0.5152], ["C", 0.3333, 0.3333, 0.5152], ["C", 0.5, 0.6667, 0.5152], ["C", 0.5, 0.1667, 0.5152], ["C", 0.6667, 0.5, 0.5152], ["C", 0.8333, 0.8333, 0.5152], ["C", 0.6667, 1.0, 0.5152], ["C", 0.8333, 0.3333, 0.5152], ["C", 0.0, 0.6667, 0.5152], ["C", 0.0, 0.1667, 0.5152], ["Si", 0.1667, 0.5, 0.475], ["Si", 0.3333, 0.8333, 0.475], ["Si", 0.1667, 1.0, 0.475], ["Si", 0.3333, 0.3333, 0.475], ["Si", 0.5, 0.6667, 0.475], ["Si", 0.5, 0.1667, 0.475], ["Si", 0.6667, 0.5, 0.475], ["Si", 0.8333, 0.8333, 0.475], ["Si", 0.6667, 1.0, 0.475], ["Si", 0.8333, 0.3333, 0.475], ["Si", 0.0, 0.6667, 0.475], ["Si", 0.0, 0.1667, 0.475], ["C", 0.1667, 0.6667, 0.4616], ["C", 0.3333, 0.0, 0.4616], ["C", 0.1667, 0.1667, 0.4616], ["C", 0.3333, 0.5, 0.4616], ["C", 0.5, 0.8333, 0.4616], ["C", 0.5, 0.3333, 0.4616], ["C", 0.6667, 0.6667, 0.4616], ["C", 0.8333, 0.0, 0.4616], ["C", 0.6667, 0.1667, 0.4616], ["C", 0.8333, 0.5, 0.4616], ["C", 0.0, 0.8333, 0.4616], ["C", 0.0, 0.3333, 0.4616], ["Si", 0.1667, 0.6667, 0.4215], ["Si", 0.3333, 0.0, 0.4215], ["Si", 0.1667, 0.1667, 0.4215], ["Si", 0.3333, 0.5, 0.4215], ["Si", 0.5, 0.8333, 0.4215], ["Si", 0.5, 0.3333, 0.4215], ["Si", 0.6667, 0.6667, 0.4215], ["Si", 0.8333, 0.0, 0.4215], ["Si", 0.6667, 0.1667, 0.4215], ["Si", 0.8333, 0.5, 0.4215], ["Si", 0.0, 0.8333, 0.4215], ["Si", 0.0, 0.3333, 0.4215], ["C", 1.0, 0.5, 0.4083], ["C", 0.1667, 0.8333, 0.4083], ["C", 0.0, 0.0, 0.4083], ["C", 0.1667, 0.3333, 0.4083], ["C", 0.3333, 0.6667, 0.4083], ["C", 0.3333, 0.1667, 0.4083], ["C", 0.5, 0.5, 0.4083], ["C", 0.6667, 0.8333, 0.4083], ["C", 0.5, 1.0, 0.4083], ["C", 0.6667, 0.3333, 0.4083], ["C", 0.8333, 0.6667, 0.4083], ["C", 0.8333, 0.1667, 0.4083], ["Si", 1.0, 0.5, 0.3681], ["Si", 0.1667, 0.8333, 0.3681], ["Si", 0.0, 0.0, 0.3681], ["Si", 0.1667, 0.3333, 0.3681], ["Si", 0.3333, 0.6667, 0.3681], ["Si", 0.3333, 0.1667, 0.3681], ["Si", 0.5, 0.5, 0.3681], ["Si", 0.6667, 0.8333, 0.3681], ["Si", 0.5, 1.0, 0.3681], ["Si", 0.6667, 0.3333, 0.3681], ["Si", 0.8333, 0.6667, 0.3681], ["Si", 0.8333, 0.1667, 0.3681], ["C", 0.1667, 0.6667, 0.3547], ["C", 0.3333, 0.0, 0.3547], ["C", 0.1667, 0.1667, 0.3547], ["C", 0.3333, 0.5, 0.3547], ["C", 0.5, 0.8333, 0.3547], ["C", 0.5, 0.3333, 0.3547], ["C", 0.6667, 0.6667, 0.3547], ["C", 0.8333, 0.0, 0.3547], ["C", 0.6667, 0.1667, 0.3547], ["C", 0.8333, 0.5, 0.3547], ["C", 0.0, 0.8333, 0.3547], ["C", 0.0, 0.3333, 0.3547], ["H", 0.1667, 0.6667, 0.332], ["H", 0.3333, 0.0, 0.332], ["H", 0.1667, 0.1667, 0.332], ["H", 0.3333, 0.5, 0.332], ["H", 0.5, 0.8333, 0.332], ["H", 0.5, 0.3333, 0.332], ["H", 0.6667, 0.6667, 0.332], ["H", 0.8333, 0.0, 0.332], ["H", 0.6667, 0.1667, 0.332], ["H", 0.8333, 0.5, 0.332], ["H", 0.0, 0.8333, 0.332], ["H", 0.0, 0.3333, 0.332], ["Si", 0.0036, 0.503, 0.9994], ["Si", 0.1639, 0.833, 0.0011], ["Si", 0.0006, 0.0001, 0.0008], ["Si", 0.1669, 0.3391, 0.9995], ["Si", 0.3328, 0.6778, 0.0002], ["Si", 0.3343, 0.1701, 0.0015], ["Si", 0.4996, 0.5037, 0.9999], ["Si", 0.6633, 0.8389, 0.9986], ["Si", 0.5012, 0.0106, 0.0013], ["Si", 0.6693, 0.3392, 0.0001], ["Si", 0.8327, 0.669, 0.0004], ["Si", 0.8342, 0.1638, 0.9974], ["C", 0.1662, 0.6692, 0.0143], ["C", 0.3312, 0.0021, 0.0136], ["C", 0.1674, 0.1714, 0.013], ["C", 0.3337, 0.5072, 0.0124], ["C", 0.5007, 0.8411, 0.0134], ["C", 0.5013, 0.3378, 0.0139], ["C", 0.6651, 0.6709, 0.0121], ["C", 0.8324, 0.9991, 0.0129], ["C", 0.6703, 0.1724, 0.0128], ["C", 0.8355, 0.5033, 0.0129], ["C", 0.9994, 0.8338, 0.0144], ["C", 0.9989, 0.3337, 0.0122], ["Si", 0.1665, 0.6668, 0.0539], ["Si", 0.3329, 0.0002, 0.0539], ["Si", 0.1666, 0.1678, 0.0534], ["Si", 0.3333, 0.5013, 0.0531], ["Si", 0.5004, 0.8347, 0.0535], ["Si", 0.5004, 0.3343, 0.0537], ["Si", 0.6664, 0.6678, 0.053], ["Si", 0.8327, 0.9996, 0.0531], ["Si", 0.668, 0.1678, 0.0532], ["Si", 0.8338, 0.5004, 0.0533], ["Si", 0.9996, 0.833, 0.0539], ["Si", 0.9995, 0.3329, 0.0528], ["C", 0.1667, 0.5, 0.0667], ["C", 0.3333, 0.8333, 0.0667], ["C", 0.1667, 1.0, 0.0667], ["C", 0.3333, 0.3333, 0.0667], ["C", 0.5, 0.6667, 0.0667], ["C", 0.5, 0.1667, 0.0667], ["C", 0.6667, 0.5, 0.0667], ["C", 0.8333, 0.8333, 0.0667], ["C", 0.6667, 1.0, 0.0667], ["C", 0.8333, 0.3333, 0.0667], ["C", 0.0, 0.6667, 0.0667], ["C", 0.0, 0.1667, 0.0667], ["Si", 0.1667, 0.5, 0.1069], ["Si", 0.3333, 0.8333, 0.1069], ["Si", 0.1667, 1.0, 0.1069], ["Si", 0.3333, 0.3333, 0.1069], ["Si", 0.5, 0.6667, 0.1069], ["Si", 0.5, 0.1667, 0.1069], ["Si", 0.6667, 0.5, 0.1069], ["Si", 0.8333, 0.8333, 0.1069], ["Si", 0.6667, 1.0, 0.1069], ["Si", 0.8333, 0.3333, 0.1069], ["Si", 0.0, 0.6667, 0.1069], ["Si", 0.0, 0.1667, 0.1069], ["C", 0.1667, 0.6667, 0.1203], ["C", 0.3333, 0.0, 0.1203], ["C", 0.1667, 0.1667, 0.1203], ["C", 0.3333, 0.5, 0.1203], ["C", 0.5, 0.8333, 0.1203], ["C", 0.5, 0.3333, 0.1203], ["C", 0.6667, 0.6667, 0.1203], ["C", 0.8333, 0.0, 0.1203], ["C", 0.6667, 0.1667, 0.1203], ["C", 0.8333, 0.5, 0.1203], ["C", 0.0, 0.8333, 0.1203], ["C", 0.0, 0.3333, 0.1203], ["Si", 0.1667, 0.6667, 0.1604], ["Si", 0.3333, 0.0, 0.1604], ["Si", 0.1667, 0.1667, 0.1604], ["Si", 0.3333, 0.5, 0.1604], ["Si", 0.5, 0.8333, 0.1604], ["Si", 0.5, 0.3333, 0.1604], ["Si", 0.6667, 0.6667, 0.1604], ["Si", 0.8333, 0.0, 0.1604], ["Si", 0.6667, 0.1667, 0.1604], ["Si", 0.8333, 0.5, 0.1604], ["Si", 0.0, 0.8333, 0.1604], ["Si", 0.0, 0.3333, 0.1604], ["C", 1.0, 0.5, 0.1737], ["C", 0.1667, 0.8333, 0.1737], ["C", 0.0, 0.0, 0.1737], ["C", 0.1667, 0.3333, 0.1737], ["C", 0.3333, 0.6667, 0.1737], ["C", 0.3333, 0.1667, 0.1737], ["C", 0.5, 0.5, 0.1737], ["C", 0.6667, 0.8333, 0.1737], ["C", 0.5, 1.0, 0.1737], ["C", 0.6667, 0.3333, 0.1737], ["C", 0.8333, 0.6667, 0.1737], ["C", 0.8333, 0.1667, 0.1737], ["Si", 1.0, 0.5, 0.2139], ["Si", 0.1667, 0.8333, 0.2139], ["Si", 0.0, 0.0, 0.2139], ["Si", 0.1667, 0.3333, 0.2139], ["Si", 0.3333, 0.6667, 0.2139], ["Si", 0.3333, 0.1667, 0.2139], ["Si", 0.5, 0.5, 0.2139], ["Si", 0.6667, 0.8333, 0.2139], ["Si", 0.5, 1.0, 0.2139], ["Si", 0.6667, 0.3333, 0.2139], ["Si", 0.8333, 0.6667, 0.2139], ["Si", 0.8333, 0.1667, 0.2139], ["C", 0.1667, 0.6667, 0.2273], ["C", 0.3333, 0.0, 0.2273], ["C", 0.1667, 0.1667, 0.2273], ["C", 0.3333, 0.5, 0.2273], ["C", 0.5, 0.8333, 0.2273], ["C", 0.5, 0.3333, 0.2273], ["C", 0.6667, 0.6667, 0.2273], ["C", 0.8333, 0.0, 0.2273], ["C", 0.6667, 0.1667, 0.2273], ["C", 0.8333, 0.5, 0.2273], ["C", 0.0, 0.8333, 0.2273], ["C", 0.0, 0.3333, 0.2273], ["H", 0.1667, 0.6667, 0.25], ["H", 0.3333, 0.0, 0.25], ["H", 0.1667, 0.1667, 0.25], ["H", 0.3333, 0.5, 0.25], ["H", 0.5, 0.8333, 0.25], ["H", 0.5, 0.3333, 0.25], ["H", 0.6667, 0.6667, 0.25], ["H", 0.8333, 0.0, 0.25], ["H", 0.6667, 0.1667, 0.25], ["H", 0.8333, 0.5, 0.25], ["H", 0.0, 0.8333, 0.25], ["H", 0.0, 0.3333, 0.25], ["O", 0.7021, 0.9755, 0.8427], ["O", 0.6855, 0.0562, 0.6707], ["O", 0.2954, 0.0622, 0.8942], ["O", 0.3864, 0.3307, 0.8637], ["O", 0.7205, 0.5712, 0.8998], ["O", 0.1271, 0.9863, 0.6594], ["Zn", 0.8774, 0.5415, 0.7515], ["O", 0.5403, 0.8045, 0.7718], ["O", 0.2121, 0.5753, 0.9197], ["O", 0.8247, 0.6847, 0.6168], ["Al", 0.6655, 0.4161, 0.8089], ["O", 0.5287, 0.0347, 0.8054], ["O", 0.8135, 0.2184, 0.8661], ["O", 0.6605, 0.3496, 0.619], ["Al", 0.343, 0.3325, 0.9485], ["Zn", 0.345, 0.0051, 0.6361], ["Al", 0.5662, 0.0589, 0.6973], ["O", 0.0321, 0.1099, 0.8599], ["Al", 0.522, 0.1968, 0.9453], ["O", 0.3088, 0.6448, 0.6168], ["O", 0.1999, 0.578, 0.6638], ["O", 0.6607, 0.3407, 0.9651], ["Al", 0.336, 0.9248, 0.8064], ["O", 0.1851, 0.8236, 0.617], ["O", 0.3158, 0.7583, 0.8652], ["Al", 0.1918, 0.6375, 0.8396], ["O", 0.4719, 0.312, 0.9242], ["Al", 0.443, 0.0207, 0.8924], ["O", 0.2938, 0.735, 0.8087], ["O", 0.7772, 0.8143, 0.7431], ["Zn", 0.6713, 0.5219, 0.9391], ["O", 0.005, 0.9829, 0.9666], ["Al", 0.9254, 0.847, 0.7629], ["O", 0.6382, 0.8462, 0.9633], ["O", 0.4942, 0.6409, 0.7206], ["O", 0.1416, 0.4574, 0.8471], ["O", 0.4, 0.0216, 0.677], ["Zn", 0.5818, 0.8988, 0.6438], ["O", 0.0266, 0.7113, 0.9212], ["O", 0.8955, 0.8421, 0.8016], ["O", 0.1923, 0.2448, 0.8075], ["Al", 0.1218, 0.383, 0.9287], ["Zn", 0.5213, 0.9783, 0.7642], ["O", 0.3145, 0.936, 0.7697], ["O", 0.5132, 0.6817, 0.6575], ["Al", 0.7835, 0.1984, 0.9051], ["O", 0.4763, 0.3306, 0.8076], ["O", 0.6354, 0.4649, 0.6732], ["Al", 0.6657, 0.6907, 0.6353], ["Zn", 0.7424, 0.3893, 0.6945], ["Al", 0.3438, 0.3421, 0.786], ["O", 0.4979, 0.0238, 0.9654], ["O", 0.7044, 0.4416, 0.7719], ["O", 0.0105, 0.7387, 0.76], ["O", 0.781, 0.0301, 0.9025], ["Al", 0.3404, 0.2479, 0.8967], ["Zn", 0.6957, 0.7408, 0.8111], ["O", 0.8732, 0.3526, 0.668], ["O", 0.5971, 0.1524, 0.9148], ["O", 0.2433, 0.6711, 0.7407], ["O", 0.2354, 0.9918, 0.8261], ["Zn", 0.4042, 0.1877, 0.8379], ["Al", 0.9603, 0.8155, 0.6474], ["Al", 0.1852, 0.2896, 0.6892], ["Al", 0.3321, 0.5434, 0.6469], ["Al", 0.6517, 0.1214, 0.8356], ["Al", 0.8946, 0.7251, 0.8982], ["O", 0.5179, 0.5232, 0.6169], ["O", 0.4908, 0.657, 0.8843], ["Al", 0.8599, 0.1907, 0.6557], ["O", 0.6698, 0.8333, 0.6148], ["O", 0.8378, 0.1631, 0.6188], ["O", 0.1473, 0.8194, 0.966], ["O", 0.1828, 0.4101, 0.7138], ["O", 0.4276, 0.8645, 0.9143], ["Al", 0.9935, 0.8256, 0.9479], ["O", 0.9139, 0.4945, 0.7168], ["O", 0.5783, 0.9519, 0.7256], ["O", 0.2051, 0.9336, 0.722], ["O", 0.3188, 0.3774, 0.6622], ["O", 0.0033, 0.6779, 0.6566], ["Al", 0.1307, 0.1532, 0.6369], ["Al", 0.4048, 0.6698, 0.7923], ["Al", 0.1893, 0.7974, 0.7467], ["O", 0.7326, 0.3076, 0.8232], ["O", 0.835, 0.6727, 0.9655], ["O", 0.1875, 0.3479, 0.9642], ["Al", 0.3115, 0.5539, 0.7349], ["O", 0.3221, 0.17, 0.6194], ["Zn", 0.5755, 0.538, 0.869], ["O", 0.7072, 0.5696, 0.831], ["Zn", 0.0562, 0.4906, 0.6938], ["O", 0.5021, 0.6609, 0.8216], ["O", 0.2372, 0.3101, 0.9163], ["Al", 0.4913, 0.8658, 0.9494], ["O", 0.0043, 0.9944, 0.6169], ["O", 0.9511, 0.3215, 0.9173], ["O", 0.958, 0.8045, 0.8657], ["O", 0.1684, 0.3147, 0.6165], ["O", 0.0033, 0.5111, 0.6154], ["O", 0.0293, 0.1903, 0.6657], ["Zn", 0.092, 0.0397, 0.8049], ["Zn", 0.1853, 0.3076, 0.8457], ["Zn", 0.4947, 0.3586, 0.6432], ["O", 0.5999, 0.2172, 0.7161], ["Al", 0.3525, 0.6877, 0.8958], ["O", 0.363, 0.2499, 0.756], ["Al", 0.1364, 0.653, 0.637], ["O", 0.833, 0.1417, 0.9638], ["O", 0.3413, 0.5035, 0.7722], ["Al", 0.8518, 0.066, 0.8673], ["Zn", 0.8349, 0.4815, 0.6421], ["O", 0.5049, 0.0885, 0.8585], ["O", 0.496, 0.9843, 0.6178], ["Zn", 0.5587, 0.2967, 0.7478], ["O", 0.0158, 0.6029, 0.8351], ["Al", 0.2206, 0.0942, 0.7403], ["Al", 0.6135, 0.8087, 0.7377], ["Zn", 0.1248, 0.9868, 0.866], ["Zn", 0.5296, 0.7936, 0.8526], ["O", 0.3344, 0.716, 0.9656], ["Al", 0.1334, 0.6609, 0.9427], ["O", 0.3489, 0.1799, 0.9662], ["O", 0.7926, 0.774, 0.6637], ["Zn", 0.9253, 0.3989, 0.8441], ["O", 0.9051, 0.8631, 0.9205], ["O", 0.4921, 0.4917, 0.9646], ["O", 0.0726, 0.0254, 0.7624], ["O", 0.2271, 0.1638, 0.7051], ["Al", 0.2392, 0.0161, 0.6887], ["Zn", 0.9205, 0.7077, 0.8301], ["Zn", 0.6066, 0.6204, 0.6893], ["Zn", 0.8432, 0.9906, 0.9391], ["O", 0.0289, 0.5146, 0.9654]]}, "structure_after_r2scan": {"lattice_angstrom": [[9.228, 5.328, 0.0], [-9.228, 5.328, 0.0], [0.0, 0.0, 47.091]], "sites_fractional": [["Si", 0.0, 0.4988, 0.5809], ["Si", 0.1703, 0.8297, 0.5815], ["Si", 0.9987, 0.9955, 0.5816], ["Si", 0.1657, 0.3285, 0.5821], ["Si", 0.3303, 0.6609, 0.5819], ["Si", 0.3314, 0.1673, 0.5827], ["Si", 0.503, 0.503, 0.5816], ["Si", 0.6682, 0.8347, 0.5801], ["Si", 0.502, 0.9973, 0.5829], ["Si", 0.6657, 0.334, 0.584], ["Si", 0.8335, 0.668, 0.5814], ["Si", 0.8355, 0.1662, 0.5843], ["C", 0.1676, 0.6646, 0.5677], ["C", 0.3353, 0.0012, 0.5698], ["C", 0.1655, 0.1627, 0.5683], ["C", 0.3336, 0.4971, 0.5689], ["C", 0.4982, 0.8304, 0.5688], ["C", 0.499, 0.3328, 0.5697], ["C", 0.668, 0.6673, 0.5676], ["C", 0.835, 0.0011, 0.5686], ["C", 0.6679, 0.1669, 0.5704], ["C", 0.8318, 0.4991, 0.5691], ["C", 0.0027, 0.8312, 0.5688], ["C", 0.0001, 0.3317, 0.5691], ["Si", 0.1669, 0.6663, 0.5282], ["Si", 0.3338, 0.0006, 0.529], ["Si", 0.1665, 0.1659, 0.5285], ["Si", 0.3332, 0.4994, 0.5287], ["Si", 0.4993, 0.8327, 0.5286], ["Si", 0.4996, 0.3329, 0.529], ["Si", 0.6667, 0.6665, 0.5281], ["Si", 0.834, 0.0009, 0.5286], ["Si", 0.6672, 0.167, 0.5295], ["Si", 0.8326, 0.4995, 0.5288], ["Si", 0.0005, 0.8328, 0.5285], ["Si", 0.9997, 0.3325, 0.5289], ["C", 0.1667, 0.5, 0.5152], ["C", 0.3333, 0.8333, 0.5152], ["C", 0.1667, 1.0, 0.5152], ["C", 0.3333, 0.3333, 0.5152], ["C", 0.5, 0.6667, 0.5152], ["C", 0.5, 0.1667, 0.5152], ["C", 0.6667, 0.5, 0.5152], ["C", 0.8333, 0.8333, 0.5152], ["C", 0.6667, 1.0, 0.5152], ["C", 0.8333, 0.3333, 0.5152], ["C", 0.0, 0.6667, 0.5152], ["C", 0.0, 0.1667, 0.5152], ["Si", 0.1667, 0.5, 0.475], ["Si", 0.3333, 0.8333, 0.475], ["Si", 0.1667, 1.0, 0.475], ["Si", 0.3333, 0.3333, 0.475], ["Si", 0.5, 0.6667, 0.475], ["Si", 0.5, 0.1667, 0.475], ["Si", 0.6667, 0.5, 0.475], ["Si", 0.8333, 0.8333, 0.475], ["Si", 0.6667, 1.0, 0.475], ["Si", 0.8333, 0.3333, 0.475], ["Si", 0.0, 0.6667, 0.475], ["Si", 0.0, 0.1667, 0.475], ["C", 0.1667, 0.6667, 0.4616], ["C", 0.3333, 0.0, 0.4616], ["C", 0.1667, 0.1667, 0.4616], ["C", 0.3333, 0.5, 0.4616], ["C", 0.5, 0.8333, 0.4616], ["C", 0.5, 0.3333, 0.4616], ["C", 0.6667, 0.6667, 0.4616], ["C", 0.8333, 0.0, 0.4616], ["C", 0.6667, 0.1667, 0.4616], ["C", 0.8333, 0.5, 0.4616], ["C", 0.0, 0.8333, 0.4616], ["C", 0.0, 0.3333, 0.4616], ["Si", 0.1667, 0.6667, 0.4215], ["Si", 0.3333, 0.0, 0.4215], ["Si", 0.1667, 0.1667, 0.4215], ["Si", 0.3333, 0.5, 0.4215], ["Si", 0.5, 0.8333, 0.4215], ["Si", 0.5, 0.3333, 0.4215], ["Si", 0.6667, 0.6667, 0.4215], ["Si", 0.8333, 0.0, 0.4215], ["Si", 0.6667, 0.1667, 0.4215], ["Si", 0.8333, 0.5, 0.4215], ["Si", 0.0, 0.8333, 0.4215], ["Si", 0.0, 0.3333, 0.4215], ["C", 1.0, 0.5, 0.4083], ["C", 0.1667, 0.8333, 0.4083], ["C", 0.0, 0.0, 0.4083], ["C", 0.1667, 0.3333, 0.4083], ["C", 0.3333, 0.6667, 0.4083], ["C", 0.3333, 0.1667, 0.4083], ["C", 0.5, 0.5, 0.4083], ["C", 0.6667, 0.8333, 0.4083], ["C", 0.5, 1.0, 0.4083], ["C", 0.6667, 0.3333, 0.4083], ["C", 0.8333, 0.6667, 0.4083], ["C", 0.8333, 0.1667, 0.4083], ["Si", 1.0, 0.5, 0.3681], ["Si", 0.1667, 0.8333, 0.3681], ["Si", 0.0, 0.0, 0.3681], ["Si", 0.1667, 0.3333, 0.3681], ["Si", 0.3333, 0.6667, 0.3681], ["Si", 0.3333, 0.1667, 0.3681], ["Si", 0.5, 0.5, 0.3681], ["Si", 0.6667, 0.8333, 0.3681], ["Si", 0.5, 1.0, 0.3681], ["Si", 0.6667, 0.3333, 0.3681], ["Si", 0.8333, 0.6667, 0.3681], ["Si", 0.8333, 0.1667, 0.3681], ["C", 0.1667, 0.6667, 0.3547], ["C", 0.3333, 0.0, 0.3547], ["C", 0.1667, 0.1667, 0.3547], ["C", 0.3333, 0.5, 0.3547], ["C", 0.5, 0.8333, 0.3547], ["C", 0.5, 0.3333, 0.3547], ["C", 0.6667, 0.6667, 0.3547], ["C", 0.8333, 0.0, 0.3547], ["C", 0.6667, 0.1667, 0.3547], ["C", 0.8333, 0.5, 0.3547], ["C", 0.0, 0.8333, 0.3547], ["C", 0.0, 0.3333, 0.3547], ["H", 0.1667, 0.6667, 0.332], ["H", 0.3333, 0.0, 0.332], ["H", 0.1667, 0.1667, 0.332], ["H", 0.3333, 0.5, 0.332], ["H", 0.5, 0.8333, 0.332], ["H", 0.5, 0.3333, 0.332], ["H", 0.6667, 0.6667, 0.332], ["H", 0.8333, 0.0, 0.332], ["H", 0.6667, 0.1667, 0.332], ["H", 0.8333, 0.5, 0.332], ["H", 0.0, 0.8333, 0.332], ["H", 0.0, 0.3333, 0.332], ["Si", 0.0025, 0.5005, 0.9995], ["Si", 0.1631, 0.8309, 0.0011], ["Si", 0.9995, 0.9976, 0.0004], ["Si", 0.1658, 0.3365, 0.9995], ["Si", 0.3313, 0.6748, 0.0001], ["Si", 0.3331, 0.1676, 0.0015], ["Si", 0.4984, 0.5011, 0.9997], ["Si", 0.6623, 0.8363, 0.9986], ["Si", 0.4999, 0.008, 0.0012], ["Si", 0.6681, 0.3368, 0.0001], ["Si", 0.8318, 0.6666, 0.0004], ["Si", 0.8333, 0.1616, 0.9972], ["C", 0.1653, 0.6673, 0.0143], ["C", 0.3305, 0.0001, 0.0136], ["C", 0.166, 0.169, 0.0128], ["C", 0.3329, 0.5051, 0.0122], ["C", 0.4995, 0.8387, 0.0132], ["C", 0.5003, 0.3357, 0.0138], ["C", 0.6641, 0.6686, 0.012], ["C", 0.8318, 0.9972, 0.0128], ["C", 0.6692, 0.1702, 0.0126], ["C", 0.8345, 0.5011, 0.0128], ["C", 0.9986, 0.8321, 0.0142], ["C", 0.998, 0.3315, 0.0122], ["Si", 0.1663, 0.6665, 0.0538], ["Si", 0.3326, 0.9997, 0.0538], ["Si", 0.1663, 0.1672, 0.0533], ["Si", 0.3331, 0.5011, 0.053], ["Si", 0.5002, 0.8345, 0.0535], ["Si", 0.5003, 0.334, 0.0536], ["Si", 0.6662, 0.6673, 0.053], ["Si", 0.8327, 0.9992, 0.053], ["Si", 0.6678, 0.1674, 0.0531], ["Si", 0.8337, 0.5, 0.0532], ["Si", 0.9994, 0.8327, 0.0538], ["Si", 0.9993, 0.3324, 0.0528], ["C", 0.1667, 0.5, 0.0667], ["C", 0.3333, 0.8333, 0.0667], ["C", 0.1667, 1.0, 0.0667], ["C", 0.3333, 0.3333, 0.0667], ["C", 0.5, 0.6667, 0.0667], ["C", 0.5, 0.1667, 0.0667], ["C", 0.6667, 0.5, 0.0667], ["C", 0.8333, 0.8333, 0.0667], ["C", 0.6667, 1.0, 0.0667], ["C", 0.8333, 0.3333, 0.0667], ["C", 0.0, 0.6667, 0.0667], ["C", 0.0, 0.1667, 0.0667], ["Si", 0.1667, 0.5, 0.1069], ["Si", 0.3333, 0.8333, 0.1069], ["Si", 0.1667, 1.0, 0.1069], ["Si", 0.3333, 0.3333, 0.1069], ["Si", 0.5, 0.6667, 0.1069], ["Si", 0.5, 0.1667, 0.1069], ["Si", 0.6667, 0.5, 0.1069], ["Si", 0.8333, 0.8333, 0.1069], ["Si", 0.6667, 1.0, 0.1069], ["Si", 0.8333, 0.3333, 0.1069], ["Si", 0.0, 0.6667, 0.1069], ["Si", 0.0, 0.1667, 0.1069], ["C", 0.1667, 0.6667, 0.1203], ["C", 0.3333, 0.0, 0.1203], ["C", 0.1667, 0.1667, 0.1203], ["C", 0.3333, 0.5, 0.1203], ["C", 0.5, 0.8333, 0.1203], ["C", 0.5, 0.3333, 0.1203], ["C", 0.6667, 0.6667, 0.1203], ["C", 0.8333, 0.0, 0.1203], ["C", 0.6667, 0.1667, 0.1203], ["C", 0.8333, 0.5, 0.1203], ["C", 0.0, 0.8333, 0.1203], ["C", 0.0, 0.3333, 0.1203], ["Si", 0.1667, 0.6667, 0.1604], ["Si", 0.3333, 0.0, 0.1604], ["Si", 0.1667, 0.1667, 0.1604], ["Si", 0.3333, 0.5, 0.1604], ["Si", 0.5, 0.8333, 0.1604], ["Si", 0.5, 0.3333, 0.1604], ["Si", 0.6667, 0.6667, 0.1604], ["Si", 0.8333, 0.0, 0.1604], ["Si", 0.6667, 0.1667, 0.1604], ["Si", 0.8333, 0.5, 0.1604], ["Si", 0.0, 0.8333, 0.1604], ["Si", 0.0, 0.3333, 0.1604], ["C", 1.0, 0.5, 0.1737], ["C", 0.1667, 0.8333, 0.1737], ["C", 0.0, 0.0, 0.1737], ["C", 0.1667, 0.3333, 0.1737], ["C", 0.3333, 0.6667, 0.1737], ["C", 0.3333, 0.1667, 0.1737], ["C", 0.5, 0.5, 0.1737], ["C", 0.6667, 0.8333, 0.1737], ["C", 0.5, 1.0, 0.1737], ["C", 0.6667, 0.3333, 0.1737], ["C", 0.8333, 0.6667, 0.1737], ["C", 0.8333, 0.1667, 0.1737], ["Si", 1.0, 0.5, 0.2139], ["Si", 0.1667, 0.8333, 0.2139], ["Si", 0.0, 0.0, 0.2139], ["Si", 0.1667, 0.3333, 0.2139], ["Si", 0.3333, 0.6667, 0.2139], ["Si", 0.3333, 0.1667, 0.2139], ["Si", 0.5, 0.5, 0.2139], ["Si", 0.6667, 0.8333, 0.2139], ["Si", 0.5, 1.0, 0.2139], ["Si", 0.6667, 0.3333, 0.2139], ["Si", 0.8333, 0.6667, 0.2139], ["Si", 0.8333, 0.1667, 0.2139], ["C", 0.1667, 0.6667, 0.2273], ["C", 0.3333, 0.0, 0.2273], ["C", 0.1667, 0.1667, 0.2273], ["C", 0.3333, 0.5, 0.2273], ["C", 0.5, 0.8333, 0.2273], ["C", 0.5, 0.3333, 0.2273], ["C", 0.6667, 0.6667, 0.2273], ["C", 0.8333, 0.0, 0.2273], ["C", 0.6667, 0.1667, 0.2273], ["C", 0.8333, 0.5, 0.2273], ["C", 0.0, 0.8333, 0.2273], ["C", 0.0, 0.3333, 0.2273], ["H", 0.1667, 0.6667, 0.25], ["H", 0.3333, 0.0, 0.25], ["H", 0.1667, 0.1667, 0.25], ["H", 0.3333, 0.5, 0.25], ["H", 0.5, 0.8333, 0.25], ["H", 0.5, 0.3333, 0.25], ["H", 0.6667, 0.6667, 0.25], ["H", 0.8333, 0.0, 0.25], ["H", 0.6667, 0.1667, 0.25], ["H", 0.8333, 0.5, 0.25], ["H", 0.0, 0.8333, 0.25], ["H", 0.0, 0.3333, 0.25], ["O", 0.6995, 0.9616, 0.8435], ["O", 0.6904, 0.0551, 0.6709], ["O", 0.292, 0.0514, 0.8942], ["O", 0.3822, 0.3167, 0.8636], ["O", 0.7191, 0.559, 0.9002], ["O", 0.1326, 0.9826, 0.6588], ["Zn", 0.8797, 0.5291, 0.7524], ["O", 0.5389, 0.7911, 0.7714], ["O", 0.2114, 0.5679, 0.9199], ["O", 0.8264, 0.6842, 0.6164], ["Al", 0.6635, 0.4011, 0.809], ["O", 0.5254, 0.0174, 0.806], ["O", 0.8101, 0.2053, 0.8663], ["O", 0.6609, 0.3484, 0.6187], ["Al", 0.3418, 0.3276, 0.9483], ["Zn", 0.3434, 0.0015, 0.636], ["Al", 0.5687, 0.0526, 0.6975], ["O", 0.0284, 0.0945, 0.8602], ["Al", 0.5212, 0.1926, 0.9455], ["O", 0.3088, 0.6422, 0.6168], ["O", 0.203, 0.5797, 0.6642], ["O", 0.6598, 0.3376, 0.9649], ["Al", 0.333, 0.9087, 0.8067], ["O", 0.1845, 0.8201, 0.6166], ["O", 0.3133, 0.7396, 0.8644], ["Al", 0.1883, 0.6196, 0.839], ["O", 0.468, 0.3035, 0.9238], ["Al", 0.4431, 0.0144, 0.893], ["O", 0.2908, 0.7184, 0.8082], ["O", 0.7758, 0.8026, 0.7424], ["Zn", 0.6708, 0.5167, 0.9398], ["O", 0.0029, 0.9785, 0.9661], ["Al", 0.924, 0.8347, 0.7622], ["O", 0.6367, 0.8416, 0.9633], ["O", 0.494, 0.6323, 0.7201], ["O", 0.1357, 0.4394, 0.8463], ["O", 0.4027, 0.0143, 0.6769], ["Zn", 0.5857, 0.9011, 0.6433], ["O", 0.0269, 0.7036, 0.9214], ["O", 0.8938, 0.8248, 0.8009], ["O", 0.1895, 0.2298, 0.8072], ["Al", 0.1195, 0.3759, 0.9289], ["Zn", 0.5195, 0.9654, 0.7645], ["O", 0.3134, 0.9228, 0.77], ["O", 0.5179, 0.6839, 0.6575], ["Al", 0.7823, 0.1902, 0.9055], ["O", 0.4742, 0.3158, 0.8074], ["O", 0.6391, 0.4618, 0.6728], ["Al", 0.6682, 0.6912, 0.6351], ["Zn", 0.7448, 0.3845, 0.6943], ["Al", 0.342, 0.3293, 0.786], ["O", 0.4961, 0.0195, 0.9651], ["O", 0.7039, 0.432, 0.7722], ["O", 0.0112, 0.7291, 0.7589], ["O", 0.7785, 0.0215, 0.9033], ["Al", 0.3344, 0.2367, 0.8968], ["Zn", 0.6946, 0.7209, 0.8108], ["O", 0.8772, 0.3513, 0.6675], ["O", 0.5965, 0.147, 0.915], ["O", 0.2439, 0.6623, 0.7401], ["O", 0.2328, 0.9775, 0.8262], ["Zn", 0.4024, 0.1746, 0.838], ["Al", 0.9623, 0.8127, 0.6469], ["Al", 0.1891, 0.2857, 0.6885], ["Al", 0.3367, 0.5472, 0.6475], ["Al", 0.6481, 0.1062, 0.836], ["Al", 0.8935, 0.7129, 0.8985], ["O", 0.5204, 0.524, 0.6168], ["O", 0.4884, 0.6432, 0.8845], ["Al", 0.8636, 0.1892, 0.6554], ["O", 0.6717, 0.8328, 0.6147], ["O", 0.839, 0.1612, 0.6186], ["O", 0.1468, 0.8161, 0.9659], ["O", 0.183, 0.4021, 0.7135], ["O", 0.4281, 0.8572, 0.9139], ["Al", 0.9928, 0.8201, 0.9478], ["O", 0.9148, 0.4843, 0.7173], ["O", 0.5798, 0.9445, 0.7257], ["O", 0.2078, 0.9276, 0.7218], ["O", 0.3238, 0.3807, 0.6622], ["O", 0.0043, 0.6753, 0.6565], ["Al", 0.1322, 0.149, 0.6361], ["Al", 0.4044, 0.6567, 0.7921], ["Al", 0.1906, 0.7892, 0.7462], ["O", 0.7297, 0.2909, 0.8228], ["O", 0.8349, 0.6696, 0.9655], ["O", 0.186, 0.3431, 0.9641], ["Al", 0.3119, 0.5448, 0.7346], ["O", 0.322, 0.1679, 0.6193], ["Zn", 0.5729, 0.5235, 0.8698], ["O", 0.7046, 0.5538, 0.8313], ["Zn", 0.0591, 0.4868, 0.694], ["O", 0.5018, 0.6471, 0.8212], ["O", 0.2335, 0.3018, 0.9162], ["Al", 0.4902, 0.8614, 0.9495], ["O", 0.005, 0.9902, 0.6166], ["O", 0.9506, 0.3168, 0.9166], ["O", 0.956, 0.7885, 0.8656], ["O", 0.168, 0.3096, 0.6161], ["O", 0.0044, 0.5101, 0.6153], ["O", 0.0331, 0.1873, 0.665], ["Zn", 0.0922, 0.0245, 0.8039], ["Zn", 0.1799, 0.2905, 0.8454], ["Zn", 0.4971, 0.3586, 0.6425], ["O", 0.602, 0.2114, 0.7159], ["Al", 0.3523, 0.6778, 0.896], ["O", 0.3612, 0.2389, 0.7558], ["Al", 0.1375, 0.6506, 0.637], ["O", 0.8319, 0.1387, 0.9636], ["O", 0.3405, 0.4911, 0.7719], ["Al", 0.8487, 0.0531, 0.8681], ["Zn", 0.8355, 0.4793, 0.6417], ["O", 0.5018, 0.0763, 0.8588], ["O", 0.4961, 0.9837, 0.6177], ["Zn", 0.5581, 0.2877, 0.7478], ["O", 0.0133, 0.5864, 0.8334], ["Al", 0.2183, 0.0865, 0.7395], ["Al", 0.613, 0.7994, 0.7374], ["Zn", 0.1217, 0.9716, 0.8663], ["Zn", 0.5271, 0.7782, 0.8523], ["O", 0.3324, 0.7124, 0.9654], ["Al", 0.1353, 0.6562, 0.9433], ["O", 0.3475, 0.1761, 0.9662], ["O", 0.7953, 0.7719, 0.6635], ["Zn", 0.921, 0.3841, 0.844], ["O", 0.9039, 0.8538, 0.9198], ["O", 0.4905, 0.4874, 0.9643], ["O", 0.0699, 0.014, 0.7617], ["O", 0.2289, 0.1577, 0.7044], ["Al", 0.2422, 0.0098, 0.6884], ["Zn", 0.919, 0.6925, 0.83], ["Zn", 0.612, 0.6183, 0.6889], ["Zn", 0.8417, 0.982, 0.9396], ["O", 0.0277, 0.5102, 0.9655]]}, "definitions": "The barrier for holes is the channel's valence edge less the insulator's, and that for electrons is the insulator's conduction edge less the channel's. By our own rule, the glass's valence edge passes over one filled level for every 20 anions, which in oxides usually puts it 0.2 to 0.7 eV under the highest, and with nitrogen can put it further. Its conduction edge passes over up to as many empty levels that are spread over fewer than ten atoms.", "run_times": ["r²SCAN and HSE06 on the channel's crystal (8 atoms): 8 s on 16 vCPUs (Intel Xeon).", "melt, quench and vibrations of the glass with PET-MAD, 6 runs (131 atoms): 1,614 to 3,721 s each on 4 vCPUs (AMD EPYC, Intel Xeon).", "r²SCAN relaxation of the glass in the DFT code, 6 runs (131 atoms): 210 to 598 s each on 16 vCPUs (AMD EPYC, Intel Xeon).", "levels of the glass in the DFT code, once with HSE06 and twice with dielectric-dependent PBE0, 6 runs (131 atoms): 362 to 764 s each on 16 vCPUs (AMD EPYC, Intel Xeon).", "melt and quench of the insulator on the channel with PET-MAD, 10 runs (302 atoms): 1,269 to 4,414 s each on 16 vCPUs (AMD EPYC).", "r²SCAN relaxation of the stack in the DFT code, 10 runs (398 atoms): 217 to 685 s each on 16 vCPUs (Intel Xeon)."]}